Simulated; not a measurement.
{"formula": "Rb2TiI6", "space_group": "Fm-3m", "property": "band gap", "method": {"name": "HSE06, without phonons or spin–orbit coupling, but for the values that name the coupling", "program": "dft", "known_error": "We have no test on such crystals, and in our tests on other compounds of early transition metals HSE06 was usually wider than the measured gap, mostly an edge of absorption, by 0.4 to 1.0 eV."}, "notes": ["The change that spin–orbit coupling makes to the gap is from HSE06 made self-consistent with it."], "values": {"band_gap_eV": 1.71, "gap_type": "indirect, but nearly direct", "valence_top_at": "Γ", "conduction_bottom_at": "X", "least_direct_gap_eV": 1.74, "least_direct_gap_at": "Γ", "band_gap_with_spin_orbit_eV": 1.55, "least_direct_gap_with_spin_orbit_eV": 1.57}, "structure": {"cell": {"a": 11.277}, "sites": [["Rb", "8c", 0.25, 0.25, 0.25], ["Ti", "4a", 0, 0, 0], ["I", "24e", 0.244, 0, 0]], "relaxed_in": "r²SCAN+rVV10", "starting_structure": "a calculated one, made by putting other elements into a structure from the Materials Project or the Crystallography Open Database and relaxing it with the learned potential PET-OMat"}, "ground_state": {"method": "r²SCAN+rVV10", "program": "dft", "energy_above_hull_meV_per_atom": 0, "band_gap_eV": 0.95, "band_gap_with_spin_orbit_eV": 0.81, "magnetic_order": "none"}, "run_times": {"this_property": ["HSE06 single point, 2 runs (9 atoms): 8 s (16 k-points) and 19 s (4×4×4 k-mesh) on 16 vCPUs (AMD EPYC).", "HSE06+SOC single point (9 atoms, 16 k-points): 45 s on 16 vCPUs (Intel Xeon).", "Together these used 19 vCPU-minutes."]}}